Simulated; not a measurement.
{"material": "amorphous B₅₅C₂₄H₁₄N₇ at 2.151 g/cm³", "family": "covalent amorphous films", "design": {"base": "B", "second": "H", "second_percent": 14, "third": "N", "third_percent": 7, "fourth": "C", "fourth_percent": 24, "packing": 81}, "nominal_atomic_percent": {"B": 55.0, "C": 24.0, "H": 14.0, "N": 7.0}, "method": "One cell of this glass, which learned potentials quenched from the melt and DFT then relaxed. One cell's values scatter about the glass's. Springs hindered gas molecules from forming while it was hot, and where there is Si they also hinder any O from bonding to C or H. The density is an input. So fast a quench leaves far more dangling bonds than a real film has, and the composition may really crystallise or unmix. VASP then calculated the cells in r²SCAN+rVV10 at one k-point, without spin. A cell counts as relaxed if no force is over 0.15 eV/Å. A learned potential proposes how the ions follow a strain or a field, and directions in which it slides are pinned. That can leave one cell's modulus a fifth too high. The moduli are Voigt's averages, an upper bound. Neighbours are counted within 0.4 Å of the sum of their covalent radii but not across four-membered rings, and their means are over the atoms other than hydrogen. The mean bond length averages each kind of bond's median, and leaves out bonds to hydrogen. The formation energy is from the elements' crystals and molecules, whose runs had their own cutoff and k-meshes, with no correction. The electrons' responses are plain r²SCAN's. The spectrum is of independent electrons on a finer mesh, with the empty bands raised by HSE06's shift. The index is at 633 nm, from ε∞ in a finite field, with that spectrum's dispersion. A defect's absorption can pull a cell's index below √ε∞.", "check_against_measurements": {"summary": "Against measurements on deposited films, at their measured densities, this method's mean error, and its root-mean-square error in a change, were: Young's modulus 15% high and 31% (9 cases, and 4 with no value); index 31% high and 76% (10 cases, and 7 with no value); dielectric constant κ 4% low and 23% (13 cases, and 1 with no value). Over amorphous materials of all sorts, they were 1% high and 2% for 50 bond lengths, and 1% high and 13% for 53 coordination numbers. The index did no better than predicting no change. No formation energy or thermal conductivity was compared.", "properties": {"Young's modulus": {"bar": "missed, with an error in a change of 31%, against a bar of 22% and 143% for predicting no change", "least_change_taken_as_resolved": "37%"}, "dielectric constant κ": {"bar": "missed, with an error in a change of 23%, against a bar of 15% and 40% for predicting no change", "least_change_taken_as_resolved": "27%"}, "mean bond length": {"bar": "missed, with an error in a change of 2.7% among films, against a bar of 2% and 22% for predicting no change", "least_change_taken_as_resolved": "4%"}, "mean coordination number": {"bar": "missed, with an error in a change of 13% (15% among films), against a bar of 10% and 69% for predicting no change", "least_change_taken_as_resolved": "17%"}}, "failed": {"refractive index": "an error in a change of 76%, against a bar of 3.5% and 18% for predicting no change"}}, "atoms_in_the_cell": {"B": 62, "C": 27, "H": 16, "N": 8}, "density_g_per_cm3": 2.151, "mean_coordination": 4.34, "mean_bond_length_angstrom": 1.658, "formation_energy_ev_per_atom": 0.092, "pressure_gpa": -1.22, "electronic_dielectric_constant": 7.491, "hse06_gap_between_levels_at_gamma_ev": 1.279, "failures": ["It gave no elastic constants. The learned potential, which proposes the ions' moves, kept sliding into other minima."], "structure_from_the_learned_potential": {"cubic_cell_side_angstrom": 9.534, "positions_angstrom": {"B": [[7.038, 8.303, 3.076], [0.945, 0.352, 4.195], [9.394, 4.635, 8.611], [5.877, 8.635, 8.325], [4.832, 0.589, 6.65], [3.552, 1.971, 9.372], [5.006, 1.877, 2.432], [4.368, 1.502, 4.075], [0.506, 1.023, 5.87], [4.765, 3.055, 3.732], [6.698, 1.471, 1.934], [5.573, 5.681, 8.118], [5.251, 4.69, 1.251], [7.718, 1.849, 9.073], [4.348, 6.996, 3.965], [3.481, 2.143, 1.541], [6.666, 7.119, 8.374], [0.802, 9.015, 1.733], [8.748, 2.533, 7.441], [7.631, 3.979, 4.578], [2.22, 2.882, 0.299], [5.169, 4.626, 5.027], [6.867, 4.294, 0.603], [1.809, 5.591, 0.242], [2.27, 5.734, 4.668], [0.986, 1.604, 0.241], [7.702, 6.094, 2.199], [7.975, 1.433, 4.631], [1.842, 7.724, 3.36], [6.883, 4.476, 8.33], [9.185, 1.064, 8.636], [6.168, 1.691, 8.284], [8.19, 8.417, 5.64], [8.648, 4.183, 0.734], [0.323, 4.505, 5.833], [9.076, 2.485, 0.276], [5.365, 4.166, 9.176], [2.551, 3.488, 2.104], [9.511, 6.632, 0.721], [7.9, 8.773, 0.903], [7.599, 2.758, 1.125], [4.413, 3.534, 2.152], [0.191, 5.289, 3.146], [2.135, 8.751, 6.709], [5.837, 9.1, 4.597], [3.131, 0.528, 0.92], [9.224, 7.012, 3.974], [4.863, 7.273, 8.521], [4.318, 8.537, 2.741], [0.72, 9.207, 9.191], [3.19, 9.19, 4.945], [5.952, 6.798, 0.393], [5.585, 3.257, 7.63], [3.48, 2.965, 5.969], [0.595, 3.022, 4.102], [5.775, 2.821, 0.952], [5.714, 2.725, 5.056], [7.555, 0.231, 6.659], [3.456, 4.212, 3.604], [7.2, 2.907, 7.795], [5.107, 8.269, 0.3], [0.517, 6.724, 6.344]], "C": [[4.605, 0.342, 5.132], [0.473, 7.139, 7.848], [4.989, 2.52, 9.029], [6.42, 5.679, 1.415], [2.007, 4.244, 0.843], [6.755, 8.172, 0.076], [6.136, 0.37, 7.429], [3.253, 2.716, 4.415], [4.931, 3.404, 6.217], [8.966, 1.026, 7.009], [1.504, 8.328, 8.107], [7.456, 0.078, 2.158], [5.546, 7.989, 3.491], [9.184, 4.297, 4.334], [4.193, 6.211, 7.626], [1.769, 0.123, 5.547], [0.121, 3.8, 7.275], [7.125, 5.848, 7.641], [0.512, 6.028, 8.936], [0.017, 1.584, 4.422], [7.356, 9.486, 4.927], [2.098, 3.209, 3.626], [1.273, 6.334, 3.502], [3.976, 8.787, 1.27], [1.492, 5.546, 5.956], [9.397, 8.227, 0.819], [3.884, 5.584, 4.413]], "H": [[6.782, 5.924, 4.477], [3.345, 5.672, 8.021], [2.341, 7.867, 8.635], [1.172, 3.53, 7.495], [8.406, 0.4, 2.581], [2.665, 6.391, 0.465], [3.828, 0.848, 7.25], [2.655, 2.823, 6.802], [7.4, 5.816, 6.601], [9.031, 7.6, 7.992], [7.943, 8.476, 6.903], [3.177, 8.147, 6.483], [2.08, 5.318, 6.831], [3.318, 0.771, 9.053], [3.238, 7.974, 1.11], [4.096, 6.458, 6.583]], "N": [[9.147, 7.39, 5.373], [7.162, 2.61, 4.799], [1.609, 0.388, 0.889], [1.001, 8.91, 3.162], [6.573, 4.964, 4.71], [8.991, 5.42, 1.748], [3.23, 8.104, 3.812], [8.018, 7.152, 3.149]]}}, "structure_relaxed_by_dft": {"cubic_cell_side_angstrom": 9.534, "positions_angstrom": {"B": [[7.021, 8.352, 3.037], [0.911, 0.34, 4.252], [9.369, 4.651, 8.59], [5.854, 8.625, 8.26], [4.767, 1.018, 6.574], [3.629, 1.844, 0.071], [5.119, 2.0, 2.606], [4.116, 1.531, 4.008], [0.496, 1.03, 5.896], [4.744, 3.143, 3.881], [6.754, 1.575, 2.108], [5.575, 5.589, 7.967], [5.242, 4.684, 1.263], [7.763, 1.794, 9.226], [4.362, 7.074, 3.958], [3.539, 1.949, 1.925], [6.646, 7.076, 8.313], [0.719, 8.955, 1.784], [8.676, 2.544, 7.34], [7.669, 3.999, 4.461], [2.242, 2.779, 0.222], [5.241, 4.737, 4.477], [6.862, 4.32, 0.611], [1.831, 5.455, 0.143], [2.246, 5.543, 4.484], [0.933, 1.538, 0.349], [7.676, 6.167, 2.231], [7.97, 1.461, 4.638], [1.87, 7.662, 3.348], [6.855, 4.428, 8.356], [9.2, 1.055, 8.64], [6.261, 1.589, 8.464], [8.185, 8.445, 5.661], [8.6, 4.23, 0.745], [0.275, 4.566, 5.794], [9.081, 2.395, 0.466], [5.324, 4.185, 9.197], [2.591, 3.387, 2.146], [9.501, 6.642, 0.681], [7.874, 8.815, 0.858], [7.603, 2.798, 1.224], [4.443, 3.545, 2.245], [0.149, 5.356, 3.09], [2.218, 8.86, 6.709], [5.774, 9.22, 4.62], [3.117, 0.403, 0.947], [9.381, 7.435, 3.817], [4.887, 7.213, 8.467], [4.281, 8.528, 2.777], [0.779, 9.178, 9.195], [3.191, 9.111, 5.073], [6.007, 6.803, 0.378], [5.549, 3.014, 7.814], [3.433, 2.89, 6.084], [0.586, 3.069, 4.097], [5.781, 2.902, 1.055], [5.79, 2.851, 5.21], [7.462, 0.311, 6.638], [3.402, 4.297, 3.585], [7.178, 2.857, 7.864], [5.06, 8.201, 0.267], [0.553, 6.769, 6.261]], "C": [[4.507, 0.418, 5.093], [0.545, 7.151, 7.795], [5.047, 2.418, 9.249], [6.396, 5.71, 1.441], [2.038, 4.095, 0.793], [6.748, 8.168, 0.024], [6.069, 0.41, 7.438], [3.205, 2.756, 4.524], [4.903, 2.8, 6.453], [8.95, 1.005, 7.028], [1.605, 8.326, 8.08], [7.459, 0.132, 2.151], [5.548, 8.072, 3.512], [9.176, 4.339, 4.25], [4.202, 6.149, 7.545], [1.734, 0.161, 5.547], [0.044, 3.822, 7.216], [7.096, 5.774, 7.572], [0.567, 6.024, 8.897], [0.021, 1.62, 4.433], [7.312, 0.035, 4.991], [2.085, 3.419, 3.732], [1.309, 6.305, 3.372], [3.951, 8.668, 1.292], [1.49, 5.572, 5.851], [9.387, 8.224, 0.749], [3.964, 5.646, 4.274]], "H": [[6.917, 5.999, 4.462], [3.339, 5.614, 7.917], [2.448, 7.83, 8.579], [1.108, 3.546, 7.372], [8.435, 0.441, 2.549], [2.812, 6.14, 0.249], [3.72, 0.831, 7.241], [2.57, 2.976, 6.899], [7.474, 5.721, 6.56], [9.104, 7.624, 7.956], [7.861, 8.403, 6.877], [3.313, 8.289, 6.345], [2.075, 5.313, 6.728], [3.376, 0.685, 9.143], [3.208, 7.85, 1.176], [4.107, 6.413, 6.497]], "N": [[9.208, 7.505, 5.317], [7.183, 2.672, 4.798], [1.608, 0.33, 1.012], [0.791, 8.744, 3.254], [6.623, 5.027, 4.488], [8.969, 5.505, 1.699], [3.201, 8.118, 3.83], [8.034, 7.253, 3.097]]}}, "run_times": ["melt and quenches on learned NEPs in LAMMPS, and an anneal on PET-MAD-S 1.6, 6 runs (108 to 113 atoms): 3,643 to 7,001 s each on 4 vCPUs (AMD EPYC, Intel Xeon).", "r²SCAN+rVV10 relaxation in VASP, 6 runs (108 to 113 atoms): 521 to 847 s each on 16 vCPUs (AMD EPYC, Intel Xeon).", "r²SCAN response to a field in VASP, 4 runs (111 to 113 atoms): 795 to 1,483 s each on 16 vCPUs (AMD EPYC).", "r²SCAN+rVV10 force constants in VASP, 4 runs (111 to 113 atoms): 368 to 1,148 s each on 16 vCPUs (AMD EPYC, Intel Xeon).", "r²SCAN+rVV10 elastic constants in VASP, 5 runs (108 to 113 atoms): 544 to 1,010 s each on 16 vCPUs (AMD EPYC, Intel Xeon).", "HSE06 levels in VASP, 4 runs (111 to 113 atoms): 43 to 89 s each on 16 vCPUs (AMD EPYC, Intel Xeon).", "r²SCAN optical spectrum in VASP, 4 runs (111 to 113 atoms): 245 to 339 s each on 16 vCPUs (AMD EPYC).", "r²SCAN+rVV10 elastic constants in VASP, with no result: 497 s on 16 vCPUs (AMD EPYC)."]}